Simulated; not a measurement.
{"formula": "Fe2AsP3", "space_group": "Pm", "property": "refractive index and optical absorption", "method": {"name": "r²SCAN by independent particles, moved to HSE06's gap, without excitons, local fields, phonons or spin–orbit coupling", "program": "dft"}, "notes": ["The onsets share the error of HSE06's gap. In our tests on eight compounds of Cr, Fe, Co or Ni without moments, HSE06's gap was always wider than the measured one, by 0.5 to 2.3 eV, about as much as it lay above plain r²SCAN's.", "Coordinates of k are in the reciprocal axes of the conventional cell.", "The remaining notes are on the crystal's structure and ground state.", "r²SCAN puts the magnetic metals Cr, Fe and Co too low in energy beside many of their compounds, so one that has been made can seem unstable, most of all where that element is among its competing phases."], "caution": "Some of these results are doubtful; see the notes after them.", "values": {"refractive_index_at_long_wavelengths": 3.9, "electronic_permittivity": 15.2, "refractive_index_at_589_nm": 4.58, "refractive_index_at_589_nm_by_polarisation": {"along b": 4.32, "at 5° from a": 4.54, "nearly perpendicular to the ab plane": 4.88}, "birefringence_at_long_wavelengths": 0.227, "birefringence_at_589_nm": 0.558, "abbe_number": null, "onset_of_direct_absorption_at_1_per_μm_eV": 1.86, "onset_above_band_gap_eV": 0.54, "onset_of_direct_absorption_at_10_per_μm_eV": 2.26, "direct_absorption_at_589_nm_per_μm": 4.6, "efficiency_of_an_ideal_solar_cell_0.5_μm_thick_by_direct_absorption_percent": 16.4}, "structure": {"cell": {"a": 5.01, "b": 2.759, "c": 5.72, "beta": 90.67}, "sites": [["Fe", "1a", 0, 0, 0], ["Fe", "1b", 0.4839, 0.5, 0.5139], ["As", "1a", 0.8254, 0, 0.3768], ["P", "1a", 0.1757, 0, 0.6466], ["P", "1b", 0.3236, 0.5, 0.1382], ["P", "1b", 0.6671, 0.5, 0.8777]], "relaxed_in": "r²SCAN", "starting_structure": "a calculated one from the Open Quantum Materials Database"}, "ground_state": {"method": "r²SCAN", "program": "dft", "energy_above_hull_meV_per_atom": 29, "magnetic_order": "none"}, "notes_on_the_results": {"notes": ["The shift to HSE06's gap, of 1.03 eV, is probably set by d or f levels. It would then be false for the other transitions, and this spectrum far from the real one.", "Every transition is moved up by 1.03 eV, which makes the least direct gap 1.85 eV, as in HSE06. The band gap in HSE06 is 1.32 eV, and without phonons nothing is absorbed between the two.", "The transition across r²SCAN's least direct gap, at a point near k = (0.01, 0.27, −0.26), is weak: its Kane energy 2|p|²/m is 0.08 eV, as a mean over polarisations. The first transition at that point whose mean Kane energy is 1 eV or more lies 1.82 eV higher.", "Some polarisation reaches 1 per μm at 1.85 eV, and at 2.13 eV all of them do, a spread of 0.27 eV. The first polarisation lies along c and the last along a, 89° apart.", "Up to 9 eV, the mean ε₂, smoothed, has a peak of 32 at 4.7 eV.", "Light of 589 nm lies above the direct gap, so the index there is the real part of a complex one, which we haven't tested and which can change fast with the wavelength. The mean index rises by 0.0713 from 656 to 486 nm, for an Abbe number of 50.4, which doesn't count, since the crystal absorbs at or near those wavelengths.", "Sunlight (AM1.5G) offers 35.5 mA/cm² above the band gap of 1.32 eV, of which a film 500 nm thick on a mirror, with no reflection at its front, absorbs 17.7 by direct transitions. With only the radiative loss of a perfect absorber with that gap, a film's efficiency would be 16.4%. With so indirect a gap a real film also absorbs with a phonon's help, as silicon does, and could be far more efficient. That is as uncertain as the absorption near the edge.", "The shift exceeds the gap that it corrects, so the strength of the absorption near the edge is uncertain.", "If this gap lies between the filled and the empty d levels of Fe, HSE06 may overstate it, since in pyrite it sets such levels over 1 eV farther apart than GW does (Zhang and Jiang, 2021, Front. Chem. 9, 747972). The onsets would then be too high, and the index too low.", "The remaining notes are on the crystal's structure and ground state.", "At its size, the gap in r²SCAN is typically 20 to 40% too narrow, by our tests, and can be under half the real one."], "on_the_method": {"known_error": "In our test on pyrite, in which so large a shift was set by d levels, this method put the edge of absorption over 1 eV too high."}}, "run_times": {"this_property": ["HSE06 single point with band energies (6 atoms, 200 k-points, bands at 9 k-points): 23 s on 16 vCPUs (AMD EPYC).", "r²SCAN single point with independent-particle optics, 2 runs (6 atoms, 396 k-points): 29 s (1 k-point for the optics, 19 empty bands) and 4.2 min (29 empty bands) on 4 vCPUs (AMD EPYC).", "Together these used 25 vCPU-minutes."]}}